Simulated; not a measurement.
{"formula": "CeMnAsO", "space_group": "P4/nmm", "property": "phonon spectrum", "method": {"name": "harmonic phonons by finite displacements in r²SCAN", "program": "The DFT code for the forces and phonopy 4.13 for the interpolation, with our own scripts for the force constants and sums", "known_error": "Our tests against measurement had no spectrum whose electrons changed their state."}, "notes": ["The remaining notes are on the crystal's structure and ground state.", "r²SCAN leaves the 4f electron of trivalent Ce at the Fermi level, which can make an insulator a metal. A partly filled 4f shell has several states in r²SCAN, and a calculation can end in one that is up to 0.1 eV per atom above the lowest.", "Beside the open 4f shell of trivalent Ce, Eu or Yb, the gap in r²SCAN usually opens at the 4f levels, and was 4 to 8 times too narrow in our tests on five oxides.", "r²SCAN can choose the wrong magnetic order, or give one to a crystal that really has none."], "caution": "Some of these results are doubtful; see the notes after them.", "structure": {"origin_choice": 2, "cell": {"a": 4.082, "c": 8.903}, "sites": [["Ce", "2c", 0.25, 0.25, 0.3672], ["Mn", "2a", 0.75, 0.25, 0], ["As", "2c", 0.25, 0.25, 0.8307], ["O", "2b", 0.75, 0.25, 0.5]], "relaxed_in": "r²SCAN", "starting_structure": "a calculated one from the Materials Project"}, "values": {"has_imaginary_modes": null, "highest_frequency_cm-1": null, "mean_frequency_cm-1": null, "zero_point_energy_meV_per_atom": null, "vibrational_entropy_J_per_K_mol_atoms": null, "isochoric_heat_capacity_J_per_K_mol_atoms": null}, "ground_state": {"method": "r²SCAN", "program": "dft", "energy_above_hull_meV_per_atom": 0, "magnetic_order": "antiferromagnetic"}, "notes_on_the_results": {"notes": ["The spectrum isn't settled, since shifts of the atoms by about 0.003 Å changed the energy or the moments by more than harmonic forces allow.", "So the following numbers, which the forces give all the same, don't count as values. They may be far off, and show neither that the crystal is stable nor that it would distort. They were found by frozen waves at 8 distinct wavevectors, interpolated by phonopy from a superlattice that is at least 8 Å across. Its magnetic state has less symmetry than its space group, as has any distortion that comes with it, which can split modes, and where it makes two kinds of one named point, the softer is listed. The lowest mode is 321i cm⁻¹ at Z.", "At Γ the optical modes are at 61, 61, 92, 108, 108, 119, 119, 167, 170, 192, 213, 220, 226, 234, 248, 265, 271, 303, 386, 407 and 418 cm⁻¹. The whole spectrum's top is 593 cm⁻¹.", "On the zone's boundary, where a wave doubles the cell, the lowest mode at each point is 321i cm⁻¹ at Z, 203i cm⁻¹ at M, 186i cm⁻¹ at A, 179i cm⁻¹ at R and 111i cm⁻¹ at X.", "With every imaginary mode, which is 10.3% of all, taken as a real one of the same size, the sums over the zone give a mean frequency of 200 cm⁻¹, a zero-point energy of 37.1 meV per atom, and at 298 K an entropy of 31.6 and a heat capacity of 22.7 J/(K·mol of atoms).", "The remaining notes are on the crystal's structure and ground state.", "In its magnetic order, a distortion shifts atoms by up to 0.02 Å, which is averaged out in the structure that is given."]}, "run_times": {"this_property": ["r²SCAN single point, 9 runs (8 atoms, 576 k-points, spin-polarised): 1.7 to 23 min each on 16 vCPUs (AMD EPYC), summing to 2.0 h.", "r²SCAN single point, 26 runs (16 atoms, 288 k-points, spin-polarised): 18 to 94 min each on 32 vCPUs, summing to 17 h.", "r²SCAN single point, with its SCF unconverged, 52 runs (16 atoms, 288 k-points, spin-polarised): 14 to 36 min each on 16 vCPUs (AMD EPYC), summing to 21 h.", "phonopy, phonon spectrum and thermal properties from given force constants (8 atoms): 2 s on 4 vCPUs (AMD EPYC).", "Together these used 926 vCPU-hours."]}}